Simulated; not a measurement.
{"formula": "Sc4RuPt3", "space_group": "P4/mmm", "property": "optical response and colour of a metal", "method": {"name": "r²SCAN", "program": "dft", "known_error": "In our tests on 21 metals, its reflectance near 633 nm missed the measured one by 4 percentage points in the median, but by 19 to 28 in copper, TiN and AuAl₂, and in an earlier test by 38 in VN."}, "notes": ["The spectrum is that of independent particles, without local fields or spin–orbit coupling. The free electrons' damping isn't calculated, but taken as 0.1 eV. The transitions between bands are smeared by 0.1 eV, and their lifetimes, which would smooth peaks and dips, are left out.", "A reflectance is a flat surface's at normal incidence, and the colour is that of its mirror reflection in daylight. They and ε are means over polarisations. The film is free-standing and has that mean ε, and the sunlight is AM1.5G. The sphere is far smaller than the wavelength, and a value for a range is a mean over photon energy.", "The lowest plasmon is taken as the first energy at which ε₁ rises through zero with an ε₂ under 2, or under 5 if that zero is sharp. The strongest peak of energy loss can lie far higher. Over 8 eV ε₁ often grazes zero, so the plasmon can be many eV wide, and another zero could have counted. Its energy hasn't been tested against measurement."], "structure": {"cell": {"a": 3.278, "c": 12.878}, "sites": [["Sc", "2g", 0, 0, 0.1186], ["Sc", "2g", 0, 0, 0.3731], ["Ru", "1c", 0.5, 0.5, 0], ["Pt", "1d", 0.5, 0.5, 0.5], ["Pt", "2h", 0.5, 0.5, 0.2486]], "relaxed_in": "r²SCAN", "starting_structure": "a calculated one from the Alexandria database"}, "values": {"unscreened_plasma_energy_of_free_electrons_eV": 5.92, "least_unscreened_plasma_energy_over_polarisations_eV": 5.67, "polarisation_of_plasmon_and_onset": "along c", "lowest_plasmon_eV": 11.47, "interband_onset_eV": null, "reflectance_percent": {"450 nm": 33, "550 nm": 44, "633 nm": 60, "650 nm": 63}, "permittivity_at_633_nm": {"ε1": -6.9, "ε2": 9.2}, "interband_ε2": {"0.5 eV": 59, "0.75 eV": 30, "1 eV": 21, "1.25 eV": 22, "1.5 eV": 15, "2 eV": 8.3, "3 eV": 7.9, "5 eV": 17}, "plasmonic_quality_−ε1/ε2_at_633_nm": 0.75, "colour_CIELAB": {"L*": 74, "a*": 8, "b*": 15, "C*": 17}, "sunlight_absorbed_by_an_opaque_piece_percent": 38, "daylight_through_a_10_nm_film_percent": 46, "width_of_hyperbolic_range_eV": 0.0, "absorption_of_a_small_sphere_in_water_um2_per_um3": {"400 to 700 nm": 25, "700 to 1350 nm": 5.2}, "mean_interband_ε2_from_800_to_2500_nm": 26}, "ground_state": {"method": "r²SCAN", "program": "dft", "energy_above_hull_meV_per_atom": 16, "magnetic_order": "none"}, "notes_on_the_results": {"notes": ["The free electrons' plasma energy is 5.92 eV (5.7 across c and 6.4 along c). The plasmon is given for light polarised along c, where the crystal conducts best. That polarisation's ε₁ first rises through zero at 2.33 eV, but with an ε₂ of 6.5 that is too damped to count as a plasmon. The lowest zero that is sharp, or has little loss, is the plasmon at 11.47 eV.", "Up to 8 eV, the mean ε₂ of the transitions between bands has a local peak of 17 at 5.0 eV. For light polarised along c, the ε₂ of the transitions between bands is already over 1 at 0.3 eV, the lowest energy that is looked at, so no onset is given. A clear window, in which it stays under 1 just above the plasmon, is looked for only where the plasmon lies under 5 eV.", "At 633 nm, depending on the polarisation, it reflects 63% across c and 56% along c, a contrast of 6 points by the unrounded values.", "Between 0.5 and 5 eV, a small sphere of it in water absorbs with its most prominent peak at 2.21 eV, where its cross-section for each volume is 29 μm² per μm³ and ε is −1.3 + 6.6i for the polarisation that absorbs most. The sphere's plasmon needs ε₁ near −3.5 and a small ε₂.", "From 2.34 eV to 2.56 eV, ε₁ is negative for one polarisation and positive for another, and that is the widest of several such stretches. But to count as hyperbolic it has to be larger in size than ε₂ in both, and no such range is 0.05 eV wide. Within that stretch it comes nearest at 2.42 eV, where ε is −1.1 + 8.3i across c and 0.93 + 6.6i along c."]}, "run_times": {"this_property": ["r²SCAN single point with independent-particle optics (8 atoms, 484 k-points, 242-point k-mesh for the optics, 142 bands, k·p interpolation between the k-points): 95 s on 4 vCPUs (AMD EPYC)."]}}